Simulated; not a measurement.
{"formula": "Ca3Ge2As4", "space_group": "P2_1/c", "property": "point defect", "of": {"defect": "As vacancy", "site": ["As", "4e", 0.0027, 0.5595, 0.7453]}, "method": {"name": "DD-RSH-CAM supercell at one k-point, with the atoms held where r²SCAN left them after a search in PBEsol, and corrected for its size", "program": "VASP 6.6.1, with our DFT code for the band gap and the permittivities, and pydefect 0.10.1 for the correction"}, "notes": ["A shallow level's depth isn't the hybrid's own, since the model takes its mass and permittivity from the study in r²SCAN."], "caution": "Some of these results are doubtful; see the notes after them.", "structure": {"cell": {"a": 7.311, "b": 17.932, "c": 7.271, "beta": 111.66}, "sites": [["Ca", "4e", 0.2176, 0.1833, 0.0127], ["Ca", "4e", 0.2556, 0.0583, 0.5115], ["Ca", "4e", 0.2627, 0.5616, 0.5022], ["Ge", "4e", 0.2096, 0.6271, 0.0311], ["Ge", "4e", 0.3185, 0.7409, 0.9205], ["As", "4e", 0.0027, 0.5595, 0.7453], ["As", "4e", 0.03, 0.6862, 0.2238], ["As", "4e", 0.4857, 0.1954, 0.7684], ["As", "4e", 0.4946, 0.0659, 0.2526]], "relaxed_in": "r²SCAN", "starting_structure": "a measured one from the Crystallography Open Database"}, "values": {"host_band_gap_eV": 1.26, "stable_charges": [1, 0], "further_charges_may_be_stable": true, "transition_levels": [{"charges": "+1/0", "above_valence_band_eV": 1.23, "below_conduction_band_eV": 0.04, "kind": "shallow donor"}]}, "ground_state": {"method": "r²SCAN", "program": "our DFT code", "energy_above_hull_meV_per_atom": 0, "magnetic_order": "none"}, "notes_on_the_results": {"notes": ["Charges from +3 to −1 were calculated, in a supercell of 108 atoms whose images lie 12.1 Å apart. There, at one mean-value k-point, away from Γ, VASP relaxed nine defect structures with PBEsol, and then, with r²SCAN, the best at each charge that the defect held. A relaxation stops, often at its first step in the second functional, once it is predicted to gain under 4 meV more in the first or 8 meV in the second, and that gain is counted. One that runs out of steps may have up to 50 meV left. The size correction (after Kumagai and Oba) uses a static permittivity of 16.3 to 17.7 by axis. Of three sites it is on the one that is lowest at a charge of +1, by 0.38 and 0.48 eV in PBEsol. Its other charges were started only there, and on another site its levels may differ. Of the four sites that As has, only three were calculated.", "VASP then ran DD-RSH-CAM on two of the defect's structures and on the perfect cell, with the atoms held. Those are the states that were stable in r²SCAN or might become so, and the hybrid hasn't tested any other charge. The valence-band top is the perfect cell's highest level, moved by r²SCAN's step from its k-point to the true top, and the gap of 1.3 eV is DD-RSH-CAM's by our DFT code. DD-RSH-CAM's share of exact exchange falls from 100% at short range to 10% at long range, which is the inverse of the crystal's electronic permittivity, and is half way between at 0.4 Å.", "As the Fermi level rises through the gap, the defect's charge seems to go from +1 to 0. (+1/0) is shallow: no deeper state of its electron was found, and a hydrogen-like model with a calculated band mass of 0.76 free-electron masses binds it by roughly 0.036 eV. No negative state was found to be stable in the gap.", "Counting from the valence-band top, the study from r²SCAN's energies, in HSE06's gap of 1.2 eV, has (+1/0) shallow, about 0.036 eV from the conduction-band bottom by a hydrogen-like model.", "At a charge of +1, its nearest Ge (at first 2.40 Å away) moves about 0.3 Å inwards.", "The study in r²SCAN has these doubts, which the hybrid hasn't tested. A separate search, for the crystal's doping limits, found this defect lower, with a formation energy at the valence-band top of 1.72 eV at a charge of −1, though perhaps on another site. So a stable charge or a level may be missing or wrong here.", "The remaining notes are on the crystal's structure and ground state.", "At its size, the gap in r²SCAN is typically 20 to 40% too narrow, by our tests, and can be under half the real one."], "on_the_method": {"known_error": "This sort of defect wasn't checked systematically, but donors' levels deeper than 0.1 eV were 0.4 eV from measured ones on average, and anion vacancies' 0.2 eV."}}, "run_times": {"this_property": ["Our DFT code, r²SCAN DFPT permittivity and Born charges with their ground state (36 atoms, 24 k-points, 50-point k-mesh for the density and further k-points of its own for the field's response): 9.2 min on 16 vCPUs (AMD EPYC).", "Our DFT code, RPA@r²SCAN dielectric matrix at one q-point with its ground state (36 atoms, 2 k-points, 3,696 empty bands, 100 eV screening cutoff): 10 min on 16 vCPUs (Intel Xeon).", "Our DFT code, DD-RSH-CAM single point (36 atoms, 10 k-points): 10 min on 32 vCPUs (Intel Xeon).", "Our DFT code, DD-RSH-CAM's screened stand-in single point with band energies (36 atoms, 10 k-points, bands at 2 k-points): 7.0 min on 32 vCPUs (AMD EPYC).", "Our DFT code, r²SCAN single point (36 atoms, 12 k-points): 30 s on 4 vCPUs (AMD EPYC).", "Our DFT code, HSE06 single point with band energies (36 atoms, 10 k-points, bands at 2 k-points): 5.3 min on 32 vCPUs (Intel Xeon).", "Our DFT code, r²SCAN single point with band energies (36 atoms, 24 k-points, bands at 4 k-points): 18 s on 16 vCPUs (AMD EPYC).", "Our DFT code, r²SCAN DFPT Γ-point phonons, permittivity and Born charges with their ground state (36 atoms, 24 k-points, 50-point k-mesh for the density and further k-points of its own for the field's response): 17 min on 16 vCPUs (Intel Xeon).", "pydefect, finite-size charge corrections, 9 runs: 2 to 4 s each on 4 vCPUs (AMD EPYC), summing to 27 s.", "Its runs, timed or not, include those on the perfect crystal, and the semilocal search for the defect's structures."]}}